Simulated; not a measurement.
{"formula": "Ba2Au4In3Sn", "space_group": "P-4m2", "property": "Mössbauer parameters", "of": {"nucleus": "119Sn"}, "method": {"name": "r²SCAN", "program": "dft", "known_error": "In our tests its isomer shifts missed 27 measured ones by 0.12 mm/s on average, and its splittings were typically a quarter off, and too large for tin(II)."}, "notes": ["The parameters are for atoms at rest. Velocities are for the γ ray of 23.87 keV. The splitting has the sign of eQVzz, for the excited level's tabulated quadrupole moment Q of −132 mb (Stone, IAEA, INDC(NDS)-0833, 2021).", "The isomer shift is against CaSnO₃ or SnO₂, from the density at the nucleus by a straight line that is fitted to the measured shifts of 27 sites. How well it ranks similar crystals hasn't been tested.", "Spin–orbit coupling is left out, which can move the gradients at and beside Au, In and Sn. In our tests it moved some heavy elements' by next to nothing, and Bi's in Bi₂Se₃ by over half."], "structure": {"cell": {"a": 4.907, "c": 10.967}, "sites": [["Ba", "2g", 0, 0.5, 0.245], ["Au", "1a", 0, 0, 0], ["Au", "1b", 0.5, 0.5, 0], ["Au", "2g", 0, 0.5, 0.6294], ["In", "1c", 0.5, 0.5, 0.5], ["In", "2g", 0, 0.5, 0.8815], ["Sn", "1d", 0, 0, 0.5]], "relaxed_in": "r²SCAN", "starting_structure": "a calculated one from the Alexandria database"}, "values": {"sites": {"Sn": {"isomer_shift_mm_per_s": 2.11, "quadrupole_splitting_mm_per_s": 0.81, "Vzz_1e21_V_per_m2": -9.78, "asymmetry": 0, "Vzz_axis": "along c"}}}, "ground_state": {"method": "r²SCAN", "program": "dft", "energy_above_hull_meV_per_atom": 14, "magnetic_order": "none"}, "notes_on_the_results": {"notes": ["At Sn, a coarser mesh of k-points changes the quadrupole splitting by 0.04 mm/s.", "By Löwdin's projections, Sn's valence shell holds 1.49 s and 2.78 p electrons, of which the p orbital along the axis of Vzz holds 1.02 electrons, and the two across it 0.88 each on average. These counts move charge from anions to cations, so they compare only between sites with like neighbours, and to about 0.03 electron. In our tests an imbalance of under 0.2 electron followed the gradient poorly. In a few test crystals an s electron was worth about +3.6 mm/s of shift, and a p electron −0.4."]}, "run_times": {"this_property": ["r²SCAN single point with electric field gradients (10 atoms, 1,440 k-points): 29 s on 16 vCPUs (AMD EPYC).", "r²SCAN single point with electric field gradients (10 atoms, 648 k-points): 56 s on 4 vCPUs (AMD EPYC).", "r²SCAN single point (10 atoms, 384 k-points): 51 s on 4 vCPUs (AMD EPYC).", "Together these used 15 vCPU-minutes."]}}